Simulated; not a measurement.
{"formula": "Sn3B3O7F", "space_group": "Pna2_1", "property": "spin–orbit splittings at the band edges", "method": {"name": "r²SCAN with spin–orbit coupling", "program": "dft", "known_error": "In our tests on 11 semiconductors with no atom heavier than tellurium, r²SCAN's split-off energies were typically 5% under the measured ones (in Carrier and Wei, arXiv:cond-mat/0403409), while its gaps are usually too narrow, and its spin splittings have had only one test against measurement (Sakano et al., arXiv:1205.3005)."}, "notes": ["The bands, and so the gap, were made self-consistent with spin–orbit coupling, with no atom moved.", "Coordinates of k are in the reciprocal axes of the conventional cell.", "The remaining notes are on the crystal's structure and ground state.", "The gap in r²SCAN is typically 20 to 30% too narrow, by our tests."], "values": {"r²SCAN_gap_without_the_coupling_eV": 3.45, "r²SCAN_gap_with_the_coupling_eV": 3.42, "valence_top_at": "near k = (0, 0.12, 0)", "conduction_bottom_at": "near k = (0.08, 0, 0)", "valence_spin_splitting_meV": 31, "conduction_spin_splitting_meV": 16, "conduction_spin_splitting_coefficient_α_eV_Å": 0.15}, "structure": {"cell": {"a": 9.305, "b": 7.734, "c": 12.263}, "sites": [["Sn", "4a", 0.0161, 0.1741, 0.0193], ["Sn", "4a", -0.0155, 0.3715, 0.5], ["Sn", "4a", 0.2212, 0.3985, 0.2487], ["B", "4a", 0.17, 0.4239, 0.8203], ["B", "4a", 0.2215, 0.7667, 0.1723], ["B", "4a", 0.2065, 0.5718, 0.6402], ["O", "4a", 0.0755, 0.5901, 0.5752], ["O", "4a", 0.1206, 0.4208, 0.924], ["O", "4a", 0.1646, 0.6133, 0.1369], ["O", "4a", 0.1691, 0.5701, 0.7581], ["O", "4a", 0.1961, 0.2182, 0.1215], ["O", "4a", 0.2236, 0.9084, 0.1074], ["O", "4a", 0.221, 0.2695, 0.7763], ["F", "4a", 0.0743, 0.9268, 0.684]], "relaxed_in": "r²SCAN", "starting_structure": "a calculated one from the Open Quantum Materials Database"}, "ground_state": {"method": "r²SCAN", "program": "dft", "energy_above_hull_meV_per_atom": 0, "magnetic_order": "none"}, "notes_on_the_results": {"notes": ["Without the coupling, neither edge is a threefold level that lies clear of the other bands, so no split-off energy is given.", "Spins at the valence edge: the band's two branches lie 31 meV apart. The edge lies 0.102 Å⁻¹ from Γ, where time reversal makes them meet, and 25 meV higher than the band there. The mean of the two branches is higher at the edge too, and without the coupling the edge already lies 0.08 Å⁻¹ from Γ. So it has been moved by something besides the splitting, and no linear coefficient describes it. Close to Γ the band's branches part by 2αk, with α of 0.38 eV Å along [0 1 0] and next to nothing across it, which doesn't count as the edge's.", "Spins at the conduction edge: the band's two branches lie 16 meV apart. The edge lies 0.056 Å⁻¹ from Γ, where time reversal makes them meet, and 4.0 meV lower than the band there. Near Γ they part by 2αk, with a linear coefficient α of 0.15 eV Å along [1 0 0] and next to nothing across it. The spins keep mostly to one axis, along [0 1 0]. Their component along it makes up 100% of their squared length, with each direction of k weighted by its splitting squared. Rashba's pattern makes up 47% of the spins' squared length, with the same weights."]}, "run_times": {"this_property": ["r²SCAN+SOC single point with band energies (56 atoms, 12 k-points, with a search for the band edges over many further k-points): 7.3 min on 16 vCPUs (AMD EPYC)."]}}